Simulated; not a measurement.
{"formula": "Co2Pd", "space_group": "I4/mmm", "property": "electric field gradients and quadrupole couplings", "method": {"name": "r²SCAN", "program": "our DFT code", "known_error": "In our tests on 74 crystals, none a known magnet or with a U, 83 quadrupole couplings lay typically 10% from the measured ones, but small ones can be far off, and in four salts with nearly degenerate d orbitals Fe's Mössbauer splittings were mostly 1.6 to 3 times too large."}, "notes": ["The gradients are for atoms at rest. Vzz is the tensor's principal value of largest size. A coupling is the size of eQVzz/h, for the isotope's tabulated quadrupole moment Q (Stone, IAEA, INDC(NDS)-0833, 2021).", "The gradient at Pd is what is left of large parts that cancel. In our repeats of gradients over 0.3 × 10²¹ V/m² that passed our other checks, our DFT code's and VASP's sizes differed by over a quarter at 3 of 36 sites of Pd and 12 of 55 of Pt.", "The gradients are those of the magnetic state, whose order, uneven filling of the orbitals or slight distortion can give a site a gradient or an asymmetry that the structure's symmetry forbids. Where it makes a site's atoms differ, the largest is given. An NQR line leaves out the hyperfine field of that order, which would split it.", "The remaining notes are on the crystal's structure and ground state.", "r²SCAN puts the magnetic metals Cr, Fe and Co too low in energy beside many of their compounds, so one that has been made can seem unstable, most of all where that element is among its competing phases.", "r²SCAN can give a metal moments that are too large, or that the real one lacks, and can choose the wrong order."], "caution": "Some of these results are doubtful; see the notes after them.", "structure": {"cell": {"a": 2.926, "c": 8.814}, "sites": [["Co", "4e", 0, 0, 0.3153], ["Pd", "2a", 0, 0, 0]], "relaxed_in": "r²SCAN", "starting_structure": "a calculated one from the Alexandria database"}, "values": {"sites": {"Co": {"Vzz_1e21_V_per_m2": 0.82, "asymmetry": 0.0, "Vzz_axis": "along c", "isotope": "59Co", "quadrupole_coupling_size_MHz": 8.35, "highest_NQR_line_MHz": 1.79}, "Pd": {"Vzz_1e21_V_per_m2": 2.34, "asymmetry": 0.0, "isotope": "105Pd", "quadrupole_coupling_size_MHz": 37.3, "highest_NQR_line_MHz": 11.2}}}, "ground_state": {"method": "r²SCAN", "program": "our DFT code", "energy_above_hull_meV_per_atom": 54, "magnetic_order": "ferromagnetic"}, "notes_on_the_results": {"notes": ["By Löwdin's projections, Co's d orbitals hold 7.66 electrons, and dxy + dx²−y² − (dxz + dyz)/2 − dz² is +0.04, with z along the axis of Vzz. These counts move charge from anions to cations, so they compare only between sites with like neighbours, and to about 0.03 electron. A positive imbalance makes Vzz more positive, but uneven p orbitals, which aren't counted, often outweigh it.", "At Pd, a coarser mesh of k-points may change the gradient by up to a quarter, or by 0.04 × 10²¹ V/m² where it is small.", "The remaining notes are on the crystal's structure and ground state.", "The crystal's relaxation moved far from the starting structure.", "The crystal's relaxation began in space group Immm with 3 atoms in the primitive cell, and ended within 0.03 Å of the higher symmetry of space group I4/mmm."]}, "run_times": {"this_property": ["Our DFT code, r²SCAN single point with electric field gradients, 2 runs (3 atoms, spin-polarised): 37 s (10,800 k-points) and 80 s (26,244 k-points) on 16 vCPUs (AMD EPYC).", "Our DFT code, r²SCAN single point (3 atoms, 6,561 k-points, spin-polarised): 76 s on 4 vCPUs (AMD EPYC).", "Together these used 36 vCPU-minutes."]}}